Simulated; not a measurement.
{"formula": "Ba3Fe2SnO9", "space_group": "P-3m1", "property": "relaxed structure and formation energy", "method": {"name": "r²SCAN+U (U = 2.5 eV on Fe)", "program": "dft", "known_error": "On oxides and halides with a U in our tests, it missed measured formation enthalpies by 0.03 eV per atom and volumes by 1% on average. Its competing phases and elements may have used one too. Put on one zero, their energies agreed within 0.13 meV per atom in nine of ten, but about one magnetic run in fifty ended in another state."}, "notes": ["A learned potential took the relaxation's first steps, and DFT finished it. No distortion of lower symmetry was looked for, except any that an order of spins or orbitals brings, so the crystal may be unstable against one.", "The values with spin–orbit coupling rest on a further run, with no atom moved and the spins started along c. All the others leave it out.", "The hull is built from a list of measured and predicted phases of these elements, in the same method. Most of those were relaxed by a learned potential and then loosely by DFT, which in a few left the potential's cell as it was.", "The energies of the metals with a U, and of O₂, F₂ and Cl₂, each have a shift that is fitted to measured formation enthalpies.", "The states at the Fermi level are averaged over about 0.1 eV.", "A label such as Ba1 counts that element's sites, in the structure's order.", "The formation energy is relative to bcc Ba, Fe's fitted energy, grey Sn and O₂'s fitted energy.", "Our list of phases has no other structure of this formula, so none was compared.", "r²SCAN+U can choose the wrong magnetic order, or give one to a crystal that really has none."], "caution": "Some of these results are doubtful; see the notes after them.", "structure": {"cell": {"a": 5.692, "c": 6.957}, "sites": [["Ba", "1a", 0, 0, 0], ["Ba", "2d", "1/3", "2/3", 0.3288], ["Fe", "2d", "1/3", "2/3", 0.8351], ["Sn", "1b", 0, 0, 0.5], ["O", "3e", 0.5, 0, 0], ["O", "6i", 0.1706, 0.8294, 0.6725]], "relaxed_in": "r²SCAN+U (U = 2.5 eV on Fe)", "before_relaxation": {"source": "a calculated one from the Alexandria database", "space_group": "P-3m1", "cell": {"a": 5.79, "c": 7.097}, "sites": [["Ba", "1a", 0, 0, 0], ["Ba", "2d", "1/3", "2/3", 0.3289], ["Fe", "2d", "1/3", "2/3", 0.8357], ["Sn", "1b", 0, 0, 0.5], ["O", "3e", 0.5, 0, 0], ["O", "6i", 0.1697, 0.8303, 0.6713]]}}, "values": {"formation_energy_eV_per_atom": -2.271, "energy_above_hull_meV_per_atom": 51, "band_gap_eV": 0.0, "states_at_fermi_level_per_eV_per_atom": 0.18, "unenhanced_sommerfeld_coefficient_mJ_per_K2_per_mol_of_atoms": 0.43, "density_g_per_cm3": 6.69, "volume_Å3_per_atom": 13.01, "magnetic_order": "ferromagnetic", "kind_of_order_is_decided_in_this_method": true, "net_moment_μB_per_formula_unit": 8.08, "formation_energy_with_spin_orbit_eV_per_atom": -2.27, "band_gap_with_spin_orbit_eV": 0.0, "states_at_fermi_level_with_spin_orbit_per_eV_per_atom": 0.18, "dimensions_of_bonding": 3, "is_polar": false, "nearest_neighbours_Å": {"Fe–O": 1.96, "Sn–O": 2.07, "Ba–O": 2.82}, "neighbours": {"Ba1": "12 O (6 at 2.83 and 6 at 2.85 Å) [BaO₁₂ cuboctahedron]", "Ba2": "12 O (3 at 2.82, 6 at 2.85 and 3 at 2.88 Å) [BaO₁₂ cuboctahedron]", "Fe": "6 O (3 at 1.96 and 3 at 2.00 Å) [FeO₆ octahedron]", "Sn": "6 O at 2.07 Å [SnO₆ octahedron]", "O1": "2 Fe at 2.00 Å (180° apart) and 4 Ba (2 at 2.82 and 2 at 2.85 Å)", "O2": "1 Fe at 1.96 Å, 1 Sn at 2.07 Å (Fe–O–Sn 180°) and 4 Ba (1 at 2.83, 2 at 2.85 and 1 at 2.88 Å)"}, "shortest_distances_of_other_pairs_Å": {"Ba–Fe": 3.43, "Ba–Sn": 3.48}, "lowest_mixture_of_other_formulas": [{"formula": "BaFeO3", "space_group": "R3m", "share_of_atoms": 0.667, "formation_energy_eV_per_atom": -2.208}, {"formula": "BaSnO3", "space_group": "Pm-3m", "share_of_atoms": 0.333, "formation_energy_eV_per_atom": -2.552, "structure_is_from": "the Materials Project"}], "energy_above_that_mixture_meV_per_atom": 51}, "notes_on_the_results": {"notes": ["Through its 12 O, Ba1 shares faces with 6 Ba, 6 Fe and 2 Sn, and corners with 12 Ba. Through its 12 O, Ba2 shares faces with 6 Ba, 5 Fe and 3 Sn, and corners with 12 Ba. Through its 6 O, Fe shares faces with 8 Ba, and corners with 3 Fe (Fe–O–Fe 180°) and 3 Sn. Through its 6 O, Sn shares faces with 8 Ba, and corners with 6 Fe.", "Occupations of the d shells' natural orbitals, out of 1 for each spin, with U = 2.5 eV on Fe: Fe, majority 1.00 × 3, 0.90 × 2 and minority 0.28 × 2, 0.15 × 3.", "The electrons with a U may settle in several states, and this is the lowest that a search found in this cell.", "Its Fermi level lies about 1.4 eV below a gap of about 0.4 eV, with 2 holes between them for every 15 atoms.", "The crystal comes out as a metal with its U, which suits insulators: a U favours moments, and an order of charges or orbitals that would open a gap can be missed."]}, "run_times": {"relaxation_and_ground_state": ["The learned potential PET-OMat, first guess at the structure, which DFT may not use (15 atoms): 10 s on 4 vCPUs (AMD EPYC).", "r²SCAN+U single point, 8 runs (15 atoms): from 11 s (4×4×4 k-mesh, spin-polarised) to 23 s (144 k-points, spin-polarised, light settings) on 4 vCPUs (AMD EPYC), summing to 2.1 min.", "r²SCAN+U single point, 11 runs (spin-polarised): from 13 s (30 atoms, 72 k-points, light settings) to 71 s (60 atoms, 96 k-points, light settings) on 16 vCPUs (AMD EPYC), summing to 4.6 min.", "r²SCAN+U search for the lowest filling of the orbitals, 2 runs (15 atoms, 18 k-points, spin-polarised, light settings): 10 s each on 4 vCPUs (AMD EPYC).", "r²SCAN+U relaxation, 2 runs (spin-polarised): 22 s (15 atoms, 243 k-points, 6 steps) and 22 s (30 atoms, 144 k-points, 5 steps) on 16 vCPUs (AMD EPYC).", "r²SCAN+U single point with band energies, 2 runs (15 atoms, 486 k-points, spin-polarised): 21 s (bands at 6 k-points) and 51 s (bands at 131 k-points) on 16 vCPUs (AMD EPYC).", "r²SCAN+U single point with density of states (15 atoms, 5×5×5 k-mesh, 10×10×10 k-mesh for the density of states, spin-polarised): 19 s on 16 vCPUs (AMD EPYC).", "r²SCAN+U+SOC single point with density of states (15 atoms, 5×5×5 k-mesh, 10×10×10 k-mesh for the density of states): 2.0 min on 16 vCPUs (AMD EPYC).", "Together these used 2.5 vCPU-hours."]}}